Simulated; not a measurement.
{"formula": "Sr3Zn2In2Ge4", "space_group": "P-3m1", "property": "Bader charges", "method": {"name": "r²SCAN, with Bader's analysis of the density", "program": "our DFT code", "known_error": "In our tests on over 100 crystals, our DFT code's and VASP's mean charges of an element differed by 0.01 e in the median, and by about 0.3 e at most, in perchlorates, where our DFT code's match a calculation with all the electrons."}, "notes": ["Sites are numbered by element in the order of the structure's list, and are given only where an element's atoms differ by 0.05 e or more.", "A Bader charge is not an oxidation state: in a salt it's usually smaller, and in an alloy it also counts how the atoms share the space.", "Our own script averages the atoms' charges, and gives any maximum of the density on a bond between two like atoms of a non-metal or metalloid to those atoms.", "Electrons between the atoms, as in an electride, count as an atom's unless the density has a maximum there."], "structure": {"cell": {"a": 4.413, "c": 16.585}, "sites": [["Sr", "1a", 0, 0, 0], ["Sr", "2c", 0, 0, 0.2676], ["Zn", "2d", "1/3", "2/3", 0.1349], ["In", "2d", "1/3", "2/3", 0.5628], ["Ge", "2d", "1/3", "2/3", 0.3852], ["Ge", "2d", "1/3", "2/3", 0.8663]], "relaxed_in": "r²SCAN", "starting_structure": "a calculated one from the Alexandria database"}, "values": {"mean_charges_e": {"Sr": 1.4, "Zn": -0.11, "In": 0.37, "Ge": -1.18}, "charges_of_unlike_sites_e": {"Ge1": -1.07, "Ge2": -1.3}, "mean_basin_volumes_Å3": {"Sr": 20.1, "Zn": 21.2, "In": 24.5, "Ge": 32.0}}, "ground_state": {"method": "r²SCAN", "program": "our DFT code", "energy_above_hull_meV_per_atom": 3, "magnetic_order": "none"}, "run_times": {"this_property": ["Our DFT code, r²SCAN single point with Bader charges (11 atoms, 363 k-points): 34 s on 4 vCPUs (AMD EPYC)."]}}